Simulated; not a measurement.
{"formula": "In3VO6", "space_group": "R-3", "property": "pair of antisites", "of": {"defect": "In and V on each other's sites", "charge": 0}, "method": {"name": "r²SCAN+U (U = 1 eV on V) supercell, relaxed in a fixed cell", "program": "dft", "known_error": "It wasn't checked against measurement; in our tests larger cells changed it by up to 0.52 eV, and may change it by more where the two atoms aren't neighbours or leave their sites."}, "notes": ["Only the neutral defect was calculated, though in a crystal with a gap a charged one may cost less.", "An element's sites are numbered in the order in which the structure lists them.", "The remaining notes are on the crystal's structure and ground state.", "In our tests on oxides, the gap in r²SCAN with a U missed measured ones by 0.5 eV on average, and was about as often too wide as too narrow.", "r²SCAN+U can choose the wrong magnetic order, or give one to a crystal that really has none."], "caution": "The crystal's structure or ground state is in some doubt; see the notes after the results.", "values": {"energy_to_exchange_two_nearby_atoms_eV": null}, "structure": {"cell": {"a": 9.013, "c": 10.575}, "sites": [["In", "18f", 0.0421, 0.2676, 0.2061], ["V", "3a", 0, 0, 0], ["V", "3b", 0, 0, 0.5], ["O", "18f", 0.0246, 0.2061, 0.4023], ["O", "18f", 0.0261, 0.186, 0.8807]], "relaxed_in": "r²SCAN+U (U = 1 eV on V)", "starting_structure": "a calculated one from the Alexandria database"}, "ground_state": {"method": "r²SCAN+U", "program": "dft", "energy_above_hull_meV_per_atom": 31, "magnetic_order": "ferromagnetic", "kind_of_order_is_decided_in_this_method": false}, "notes_on_the_results": {"notes": ["Its energy isn't settled. The crystal itself has a lower form, into which the defect lets it relax. With both atoms back on their own sites, the supercell of 80 atoms relaxes to 3 meV per atom under the crystal, or 0.23 eV in all. There O has moved furthest, by 0.06 Å, and to within 0.1 Å the space group is R-3. It changes how the orbitals are filled over 5.3 Å away, so the supercell has left the crystal's state. In a supercell of 80 atoms that repeats every 10.6 Å, the calculation gave 0.31 eV for the exchange of In–V2 (3.25 Å). The swap is set against the supercell relaxed without it, which lies 0.23 eV under the undistorted crystal. A lone swap's energy in this crystal may be very different, so nothing here counts as a value. A learned potential (PET-OMat) gave DFT its first guess.", "The remaining notes are on the crystal's structure and ground state.", "The magnetic order is undecided, since the lowest states are too close to rank with confidence.", "The gap depends on the order: in r²SCAN+U and on the same k-points, another state, with a net moment of 1.0 μB per formula unit, has a gap that is 0.13 eV wider."]}, "run_times": {"this_property": ["The learned potential PET-OMat, relaxations of a supercell with an antisite pair (80 atoms, 2 defect positions): 51 s on 16 vCPUs (AMD EPYC).", "r²SCAN+U relaxation in a fixed cell, 3 runs (80 atoms, 3×3×3 k-mesh, spin-polarised): from 5.3 min (5 steps) to 27 min (11 steps) on 16 vCPUs (AMD EPYC), summing to 56 min.", "r²SCAN+U single point, 4 runs (80 atoms, spin-polarised): from 4.1 min (3×3×3 k-mesh) to 11 min (54 k-points) on 16 vCPUs (AMD EPYC), summing to 25 min.", "r²SCAN+U single point, 2 runs (20 atoms, spin-polarised): 22 s (108 k-points) and 36 s (6×6×6 k-mesh) on 4 vCPUs (Intel Xeon).", "Together these used 22 vCPU-hours.", "Its runs, timed or not, include those on the perfect crystal."]}}